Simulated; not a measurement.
{"formula": "Ti7Ga2", "space_group": "P-3m1", "property": "magnetic moments under pressure", "method": {"name": "r²SCAN, from cells of slightly less and more volume with the shape and atoms relaxed, at 0 K", "program": "dft", "known_error": "In our tests of r²SCAN on three strongly magnetic metals, the net moment's fall with pressure was within 12% of the measured one in two of them, but three times too small in YFe₂, and in 29 crystals whose d ln m/d ln V was 1 or more, another meta-GGA found no magnetic order in half, and typically differed by a factor of two in the rest."}, "caution": "The crystal's structure or ground state is in some doubt; see the notes after the results.", "structure": {"cell": {"a": 4.51, "c": 8.432}, "sites": [["Ti", "1a", 0, 0, 0], ["Ti", "2c", 0, 0, 0.3336], ["Ti", "2d", "1/3", "2/3", 0.182], ["Ti", "2d", "1/3", "2/3", 0.5273], ["Ga", "2d", "1/3", "2/3", 0.8519]], "relaxed_in": "r²SCAN", "starting_structure": "a calculated one from the Alexandria database"}, "values": {"log_moment_slope_with_log_volume": 7.16, "hydrostatic_bulk_modulus_GPa": 110}, "ground_state": {"method": "r²SCAN", "program": "dft", "energy_above_hull_meV_per_atom": 46, "magnetic_order": "ferrimagnetic", "kind_of_order_is_decided_in_this_method": false}, "notes_on_the_results": {"notes": ["With 2% less and more volume (steps of 0.02 in ln V), and the shape and atoms relaxed, in the same magnetic order, the pressure changes by +2.31 and −2.09 GPa, which is a bulk modulus of 110 GPa. Each 1% of volume changes a by 0.33% and c by 0.34%.", "The integral of the spin density's size, which is 0.43 μB per atom, changes by −14.25% when squeezed and by +14.40% when stretched, so d ln m/d ln V is 7.16. The net moment changes by −0.198 and +0.183 μB per formula unit.", "The remaining notes are on the crystal's structure and ground state.", "The magnetic order is undecided, since the lowest states are too close to rank with confidence. DFT often gives a metal weak moments that the real one lacks, so this one's may not be real."]}, "run_times": {"this_property": ["r²SCAN relaxation in a fixed cell, 5 runs (9 atoms, 726 k-points, spin-polarised): from 24 s (4 steps) to 52 s (5 steps) on 16 vCPUs, summing to 2.9 min."]}}